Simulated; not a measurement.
{"formula": "Na2HgZrSe4", "space_group": "P2/m", "property": "relaxed structure and formation energy", "method": {"name": "r²SCAN+rVV10", "program": "dft"}, "notes": ["A learned potential took the relaxation's first steps, and DFT finished it. No distortion of lower symmetry was looked for, except any that an order of spins or orbitals brings, so the crystal may be unstable against one.", "The values with spin–orbit coupling rest on a further run, with no atom moved. All the others leave it out.", "The hull is built from a list of measured and predicted phases of these elements, in the same method. Most of those were relaxed by a learned potential and then loosely by DFT, which in a few left the potential's cell as it was.", "In our tests the cohesive energies of 22 transition metals missed by 0.4 eV per atom on average, and a compound carries its elements' errors in proportion.", "A label such as Na1 counts that element's sites, in the structure's order.", "Our list of phases has no other structure of this formula, so none was compared.", "Without spin–orbit coupling, a narrow gap in r²SCAN+rVV10 of a compound of Sb, Te, Hg or Tl can be too wide as well as too narrow."], "caution": "Some of these results are doubtful; see the notes after them.", "structure": {"cell": {"a": 7.212, "b": 3.944, "c": 7.238, "beta": 111.14}, "sites": [["Na", "1a", 0, 0, 0], ["Na", "1e", 0.5, 0.5, 0], ["Hg", "1f", 0, 0.5, 0.5], ["Zr", "1g", 0.5, 0, 0.5], ["Se", "2m", 0.2526, 0, 0.7117], ["Se", "2n", 0.2829, 0.5, 0.2626]], "relaxed_in": "r²SCAN+rVV10", "before_relaxation": {"source": "a calculated one from the Alexandria database", "space_group": "P2/m", "cell": {"a": 7.382, "b": 3.987, "c": 7.385, "beta": 111.68}, "sites": [["Na", "1a", 0, 0, 0], ["Na", "1e", 0.5, 0.5, 0], ["Hg", "1f", 0, 0.5, 0.5], ["Zr", "1g", 0.5, 0, 0.5], ["Se", "2m", 0.2547, 0, 0.7056], ["Se", "2n", 0.2866, 0.5, 0.2635]]}}, "values": {"formation_energy_eV_per_atom": -1.149, "energy_above_hull_meV_per_atom": 72, "cohesive_energy_eV_per_atom": 3.62, "band_gap_eV": 0.52, "gap_is_direct": false, "least_direct_gap_eV": 0.59, "density_g_per_cm3": 5.65, "volume_Å3_per_atom": 24.0, "magnetic_order": "none", "formation_energy_with_spin_orbit_eV_per_atom": -1.148, "band_gap_with_spin_orbit_eV": 0.5, "least_direct_gap_with_spin_orbit_eV": 0.58, "dimensions_of_bonding": 3, "is_polar": false, "nearest_neighbours_Å": {"Zr–Se": 2.71, "Hg–Se": 2.75, "Na–Se": 2.87}, "neighbours": {"Na1": "6 Se (4 at 2.98 and 2 at 3.23 Å) [NaSe₆ octahedron, angles 83 to 97°]", "Na2": "6 Se (2 at 2.87 and 4 at 2.96 Å) [NaSe₆ octahedron, angles 82 to 98°]", "Hg": "6 Se (4 at 2.75 and 2 at 3.11 Å)", "Zr": "6 Se (4 at 2.71 and 2 at 2.74 Å) [ZrSe₆ octahedron, angles 87 to 93°]", "Se1": "1 Zr at 2.74 Å, 2 Hg at 2.75 Å and 3 Na (2 at 2.96 and 1 at 3.23 Å)", "Se2": "2 Zr at 2.71 Å, 3 Na (1 at 2.87 and 2 at 2.98 Å) and 1 Hg at 3.11 Å"}, "shortest_distances_of_other_pairs_Å": {"Na–Na": 3.94, "Hg–Hg": 3.94, "Zr–Zr": 3.94}, "lowest_mixture_of_other_formulas": [{"formula": "Na2ZrSe3", "space_group": "C2/m", "share_of_atoms": 0.75, "formation_energy_eV_per_atom": -1.544, "structure_is_from": "the Materials Project"}, {"formula": "HgSe", "space_group": "P3_221", "share_of_atoms": 0.25, "formation_energy_eV_per_atom": -0.254, "structure_is_from": "the Materials Project"}], "energy_above_that_mixture_meV_per_atom": 72}, "notes_on_the_results": {"notes": ["With a gap as narrow as this crystal's, r²SCAN+rVV10 can put the wrong valley lowest, as it does in Ge.", "Through its 6 Se, Na1 shares edges with 6 Na, 4 Hg and 2 Zr, and corners with 6 Zr. Through its 6 Se, Na2 shares edges with 6 Na, 2 Hg and 4 Zr, and corners with 6 Hg. Through its 6 Se, Hg shares edges with 6 Na, 2 Hg and 4 Zr, and corners with 6 Na. Through its 6 Se, Zr shares edges with 6 Na, 4 Hg and 2 Zr, and corners with 6 Na.", "The formation energy is relative to bcc Na, solid Hg, ω-Zr (lower in r²SCAN+rVV10 than its usual form) and trigonal Se.", "The HgSe in the mixture lies 24 meV per atom below its usual form, which is in space group F-43m (COD 9000047).", "No moments survive from a start with parallel spins.", "The band gap is indirect, from the zone-boundary point k = (0.5, 0, 0) to Γ. The least direct gap lies at the zone-boundary point k = (0.5, 0, −0.5). Here k is in the reciprocal axes of the conventional cell."], "on_the_method": {"known_error": "On compounds with a large volume per atom in our tests, it missed measured formation enthalpies by 0.06 eV per atom and volumes by 1.7% on average. Its competing phases and elements may have used any of our builds. Put on one zero, their energies agreed within 0.13 meV per atom in nine of ten, but about one magnetic run in fifty ended in another state."}}, "run_times": {"relaxation_and_ground_state": ["The learned potential PET-MAD, first guess at the structure, which DFT may not use (8 atoms): 13 s on 4 vCPUs (AMD EPYC).", "r²SCAN+rVV10 single point, 4 runs (8 atoms): from 6 s (60 k-points) to 12 s (256 k-points) on 4 vCPUs (AMD EPYC), summing to 35 s.", "r²SCAN+rVV10 relaxation (8 atoms, 96 k-points, 6 steps): 6 s on 16 vCPUs (AMD EPYC).", "r²SCAN+rVV10 single point with band energies (8 atoms, 120 k-points, bands at 211 k-points): 6 s on 16 vCPUs (AMD EPYC).", "r²SCAN+rVV10 single point with band energies, 2 runs (8 atoms, 120 k-points): 8 s (bands at 10 k-points) and 10 s (bands at 37 k-points) on 4 vCPUs (AMD EPYC).", "r²SCAN+rVV10+SOC single point with band energies (8 atoms, 60 k-points, bands at 11 k-points): 5 s on 16 vCPUs (AMD EPYC).", "Together these used 8.9 vCPU-minutes."]}}